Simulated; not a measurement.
{"formula": "Mg5ZnGa2", "space_group": "P6_3/mmc", "property": "relaxed structure and formation energy", "method": {"name": "r²SCAN", "program": "dft", "known_error": "On alloys and other crystals with few anions or none in our tests, it missed measured formation enthalpies by 0.05 eV per atom and volumes by 1.5% on average. Its competing phases and elements may have used any of our builds. Put on one zero, their energies agreed within 0.13 meV per atom in nine of ten, but about one magnetic run in fifty ended in another state."}, "notes": ["A learned potential took the relaxation's first steps, and DFT finished it. No distortion of lower symmetry was looked for, except any that an order of spins or orbitals brings, so the crystal may be unstable against one.", "The hull is built from a list of measured and predicted phases of these elements, in the same method. Most of those were relaxed by a learned potential and then loosely by DFT, which in a few left the potential's cell as it was.", "The states at the Fermi level are averaged over about 0.1 eV.", "A label such as Mg1 counts that element's sites, in the structure's order.", "The formation energy is relative to hcp Mg, hcp Zn and α-Ga.", "Our list of phases has no other structure of this formula, so none was compared."], "structure": {"cell": {"a": 4.627, "c": 17.487}, "sites": [["Mg", "2c", "1/3", "2/3", 0.25], ["Mg", "4e", 0, 0, 0.1568], ["Mg", "4f", "1/3", "2/3", 0.0524], ["Zn", "2d", "1/3", "2/3", 0.75], ["Ga", "4f", "1/3", "2/3", 0.6061]], "relaxed_in": "r²SCAN", "before_relaxation": {"source": "a calculated one from the Alexandria database", "space_group": "P6_3/mmc", "cell": {"a": 4.648, "c": 17.785}, "sites": [["Mg", "2c", "1/3", "2/3", 0.25], ["Mg", "4e", 0, 0, 0.1574], ["Mg", "4f", "1/3", "2/3", 0.0511], ["Zn", "2d", "1/3", "2/3", 0.75], ["Ga", "4f", "1/3", "2/3", 0.6057]]}}, "values": {"formation_energy_eV_per_atom": -0.099, "energy_above_hull_meV_per_atom": 52, "cohesive_energy_eV_per_atom": 2.06, "band_gap_eV": 0.0, "states_at_fermi_level_per_eV_per_atom": 0.27, "unenhanced_sommerfeld_coefficient_mJ_per_K2_per_mol_of_atoms": 0.63, "density_g_per_cm3": 3.34, "volume_Å3_per_atom": 20.27, "magnetic_order": "none", "dimensions_of_bonding": 3, "is_polar": false, "nearest_neighbours_Å": {"Zn–Ga": 2.52, "Mg–Zn": 2.67, "Mg–Ga": 2.77}, "neighbours": {"Mg1": "3 Zn at 2.67 Å and 8 Mg (6 at 3.13 and 2 at 3.46 Å)", "Mg2": "3 Ga at 2.81 Å, 7 Mg (3 at 3.13, 3 at 3.24 and 1 at 3.26 Å) and 3 Zn at 3.13 Å", "Mg3": "4 Ga (1 at 2.77 and 3 at 2.83 Å) and 7 Mg (6 at 3.24 and 1 at 3.46 Å)", "Zn": "2 Ga at 2.52 Å and 9 Mg (3 at 2.67 and 6 at 3.13 Å)", "Ga": "1 Zn at 2.52 Å and 7 Mg (1 at 2.77, 3 at 2.81 and 3 at 2.83 Å)"}, "lowest_mixture_of_other_formulas": [{"formula": "Mg5Ga2", "space_group": "Ibam", "share_of_atoms": 0.438, "formation_energy_eV_per_atom": -0.142, "structure_is_from": "the Materials Project"}, {"formula": "Mg2Ga", "space_group": "P-62c", "share_of_atoms": 0.375, "formation_energy_eV_per_atom": -0.154, "structure_is_from": "the Materials Project"}, {"formula": "MgZn2", "space_group": "P6_3/mmc", "share_of_atoms": 0.188, "formation_energy_eV_per_atom": -0.165, "structure_is_from": "the Materials Project"}], "energy_above_that_mixture_meV_per_atom": 52}, "notes_on_the_results": {"notes": ["No moments survive from a start with parallel spins."]}, "run_times": {"relaxation_and_ground_state": ["The learned potential PET-MAD, first guess at the structure, which DFT may not use (16 atoms): 14 s on 4 vCPUs (Intel Xeon).", "r²SCAN single point, 4 runs (16 atoms): from 14 s (128 k-points, light settings) to 25 s (50 k-points, spin-polarised) on 4 vCPUs, summing to 87 s.", "r²SCAN relaxation (16 atoms, 192 k-points, 4 steps): 9 s on 16 vCPUs (AMD EPYC).", "r²SCAN single point with band energies (16 atoms, 243 k-points, bands at 78 k-points): 9 s on 16 vCPUs (AMD EPYC).", "Together these used 12 vCPU-minutes."]}}